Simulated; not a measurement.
{"formula": "RbK4H5", "space_group": "C2/m", "property": "band gap", "method": {"name": "HSE06, without phonons or spin–orbit coupling, but for the values that name the coupling", "program": "dft", "known_error": "In our tests on crystals other than halides to which it gave 4 to 6 eV, HSE06 missed 14 measured band gaps by 0.4 eV on average, nearly always too narrow, and 28 edges of absorption by as much, either way."}, "notes": ["Coordinates of k are in the reciprocal axes of the conventional cell."], "values": {"band_gap_eV": 4.32, "gap_type": "direct", "valence_top_at": "zone-boundary point k = (0, 0, 0.5)", "conduction_bottom_at": "zone-boundary point k = (0, 0, 0.5)", "least_direct_gap_eV": 4.32, "band_gap_with_spin_orbit_eV": 4.32}, "structure": {"cell": {"a": 13.44, "b": 4.047, "c": 9.935, "beta": 119.48}, "sites": [["Rb", "2a", 0, 0, 0], ["K", "4i", 0.1994, 0, 0.7974], ["K", "4i", 0.3998, 0, 0.5968], ["H", "2c", 0, 0, 0.5], ["H", "4i", 0.203, 0, 0.3066], ["H", "4i", 0.3954, 0, 0.106]], "relaxed_in": "r²SCAN", "starting_structure": "a calculated one from the Alexandria database"}, "ground_state": {"method": "r²SCAN", "program": "dft", "energy_above_hull_meV_per_atom": 3, "band_gap_eV": 3.72, "magnetic_order": "none"}, "notes_on_the_results": {"notes": ["The conduction bands are as low at the zone-boundary point k = (0.5, 0.5, −0.5), to within 0.01 eV.", "Spin–orbit coupling doesn't change the gap in r²SCAN on this structure, and so is taken not to change HSE06's."]}, "run_times": {"this_property": ["HSE06 single point with band energies (10 atoms, 24 k-points, bands at 1 k-point): 7 s on 16 vCPUs (AMD EPYC).", "r²SCAN+SOC single point with band energies (10 atoms, 48 k-points, with a search for the band edges over many further k-points): 8 s on 16 vCPUs (AMD EPYC).", "Together these used 4.0 vCPU-minutes.", "Of these, the runs added for a study of the band edges with spin–orbit coupling (methods run: r²SCAN+SOC) used 2.1 vCPU-minutes.", "A calculation may also rest on runs that weren't added for it."]}}